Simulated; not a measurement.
{"material": "amorphous Ga₀.₇Hf₀.₃O₁.₂N₀.₃ on GaN", "family": "amorphous insulators on GaN and silicon carbide", "design": {"channel": "GaN", "host": "Ga", "guest": "Hf", "share": 0.3, "nitrogen": 0.2}, "what": "one periodic stack of amorphous Ga₀.₇Hf₀.₃O₁.₂N₀.₃ and GaN(0001), with two interfaces", "formula": "Ga155Hf15H18N137O66", "method": "Quenched from the melt with the learned potential PET-MAD, and partly relaxed in r²SCAN with the channel's inner planes held. The barriers use this stack's line-up, HSE06 edges for the channel, and dielectric-dependent PBE0 edges for the vibrating glass. The channel is two mirrored halves, whose backs are capped with hydrogen and face each other across a gap.", "check_against_measurements": {"summary": "Barriers for holes were compared with 18 photoemission values from three groups, mostly of simple oxides on GaN. A change of insulator within one group's values was 0.63 eV off, against 1.03 eV for predicting no change, but among the metal oxides alone it was hardly better than predicting no change. Barriers for electrons failed the same check (1.6 eV off, no better than no change), and oxynitrides, the interface's own dipole and the other properties are unchecked.", "properties": {"barrier for holes": {"bar": "missed, with an error in a change of 0.63 eV, where 0.5 was allowed and predicting no change gives 1.03", "least_change_taken_as_resolved": "0.65 eV"}}, "failed": {"barrier for electrons": "an error in a change of 1.63 eV, against a bar of 0.50 and 1.60 for predicting no change"}}, "known_limit": "Against 12 measured cases on GaN and SiC, ten of this method's conduction edges were within about 0.8 eV, as often high as low. MgO's was about 3 eV too low, and that of an oxide of Al and Ti 1.5 eV too high. So a change in the barrier for electrons between insulators was no better than predicting none.", "caveats": ["By our own rule, a cell is partly crystallised if its cations' strongest Bragg peak is over half a perfect crystal's. Glassy ones have 0.15 to 0.4 of it, and some lie between.", "The hybrid's gaps of these glasses can miss those of real films by about 2 eV either way. Silica's is 9.9 eV against a measured 8.9 (Afanas'ev and Stesmans, 2000), and MgO's barriers on GaN are 2.3 eV for holes and 0.1 for electrons, against a measured 1.2 and 2.8 (Supardan and colleagues, 2019)."], "against_photoemission": "This very pair wasn't compared. In the check's Ga₂O₃ on GaN, the insulator's conduction edge over the channel's valence edge is 0.38 eV below one group's measured value, and the barrier for holes is within 0.1 eV of one group's measured value. Nitrogen moves the valence edge, and this design may miss by another amount.", "quench_ps": 13.8, "partly_crystallised": false, "strongest_bragg_peak_of_the_cations": 0.227, "barriers_ev": {"electrons": 0.553, "holes": 0.604}, "r2scan_gap_at_one_k_point_ev": 1.88, "largest_force_left_ev_angstrom": 0.076, "structure_from_learned_potential": {"lattice_angstrom": [[9.567, 5.524, 0.0], [-9.567, 5.524, 0.0], [0.0, 0.0, 46.637]], "sites_fractional": [["Ga", 0.9977, 0.5004, 0.6035], ["Ga", 0.1605, 0.8359, 0.6017], ["Ga", 0.9904, 0.9954, 0.6024], ["Ga", 0.1608, 0.331, 0.6023], ["Ga", 0.3286, 0.6666, 0.6001], ["Ga", 0.3301, 0.1662, 0.6019], ["Ga", 0.4894, 0.4952, 0.6043], ["Ga", 0.6612, 0.8325, 0.5996], ["Ga", 0.4959, 0.9988, 0.5974], ["Ga", 0.6582, 0.3285, 0.602], ["Ga", 0.8266, 0.6646, 0.6006], ["Ga", 0.829, 0.1684, 0.6008], ["N", 0.1614, 0.6684, 0.5884], ["N", 0.3274, 0.9991, 0.5872], ["N", 0.1614, 0.1638, 0.5889], ["N", 0.326, 0.498, 0.5882], ["N", 0.4948, 0.8305, 0.5864], ["N", 0.4954, 0.3322, 0.5884], ["N", 0.6575, 0.6616, 0.5885], ["N", 0.8282, 0.0011, 0.5875], ["N", 0.6638, 0.1671, 0.5868], ["N", 0.8279, 0.496, 0.5891], ["N", 0.9935, 0.832, 0.5872], ["N", 0.9974, 0.3351, 0.5881], ["Ga", 0.1656, 0.6668, 0.5462], ["Ga", 0.3316, 0.9999, 0.5455], ["Ga", 0.166, 0.1663, 0.5466], ["Ga", 0.3327, 0.4993, 0.5463], ["Ga", 0.4994, 0.8324, 0.545], ["Ga", 0.4995, 0.3335, 0.5464], ["Ga", 0.6649, 0.6651, 0.5463], ["Ga", 0.8334, 0.0005, 0.5458], ["Ga", 0.6673, 0.1677, 0.5453], ["Ga", 0.833, 0.4992, 0.5466], ["Ga", 0.9994, 0.8335, 0.5458], ["Ga", 0.0004, 0.3342, 0.5462], ["N", 0.0, 0.5, 0.5322], ["N", 0.1667, 0.8333, 0.5322], ["N", 0.0, 0.0, 0.5322], ["N", 0.1667, 0.3333, 0.5322], ["N", 0.3333, 0.6667, 0.5322], ["N", 0.3333, 0.1667, 0.5322], ["N", 0.5, 0.5, 0.5322], ["N", 0.6667, 0.8333, 0.5322], ["N", 0.5, 0.0, 0.5322], ["N", 0.6667, 0.3333, 0.5322], ["N", 0.8333, 0.6667, 0.5322], ["N", 0.8333, 0.1667, 0.5322], ["Ga", 0.0, 0.5, 0.4902], ["Ga", 0.1667, 0.8333, 0.4902], ["Ga", 0.0, 0.0, 0.4902], ["Ga", 0.1667, 0.3333, 0.4902], ["Ga", 0.3333, 0.6667, 0.4902], ["Ga", 0.3333, 0.1667, 0.4902], ["Ga", 0.5, 0.5, 0.4902], ["Ga", 0.6667, 0.8333, 0.4902], ["Ga", 0.5, 0.0, 0.4902], ["Ga", 0.6667, 0.3333, 0.4902], ["Ga", 0.8333, 0.6667, 0.4902], ["Ga", 0.8333, 0.1667, 0.4902], ["N", 0.1667, 0.6667, 0.4765], ["N", 0.3333, 1.0, 0.4765], ["N", 0.1667, 0.1667, 0.4765], ["N", 0.3333, 0.5, 0.4765], ["N", 0.5, 0.8333, 0.4765], ["N", 0.5, 0.3333, 0.4765], ["N", 0.6667, 0.6667, 0.4765], ["N", 0.8333, 1.0, 0.4765], ["N", 0.6667, 0.1667, 0.4765], ["N", 0.8333, 0.5, 0.4765], ["N", 0.0, 0.8333, 0.4765], ["N", 1.0, 0.3333, 0.4765], ["Ga", 0.1667, 0.6667, 0.4346], ["Ga", 0.3333, 1.0, 0.4346], ["Ga", 0.1667, 0.1667, 0.4346], ["Ga", 0.3333, 0.5, 0.4346], ["Ga", 0.5, 0.8333, 0.4346], ["Ga", 0.5, 0.3333, 0.4346], ["Ga", 0.6667, 0.6667, 0.4346], ["Ga", 0.8333, 1.0, 0.4346], ["Ga", 0.6667, 0.1667, 0.4346], ["Ga", 0.8333, 0.5, 0.4346], ["Ga", 0.0, 0.8333, 0.4346], ["Ga", 1.0, 0.3333, 0.4346], ["N", 0.0, 0.5, 0.4208], ["N", 0.1667, 0.8333, 0.4208], ["N", 0.0, 0.0, 0.4208], ["N", 0.1667, 0.3333, 0.4208], ["N", 0.3333, 0.6667, 0.4208], ["N", 0.3333, 0.1667, 0.4208], ["N", 0.5, 0.5, 0.4208], ["N", 0.6667, 0.8333, 0.4208], ["N", 0.5, 0.0, 0.4208], ["N", 0.6667, 0.3333, 0.4208], ["N", 0.8333, 0.6667, 0.4208], ["N", 0.8333, 0.1667, 0.4208], ["Ga", 0.0, 0.5, 0.3789], ["Ga", 0.1667, 0.8333, 0.3789], ["Ga", 0.0, 0.0, 0.3789], ["Ga", 0.1667, 0.3333, 0.3789], ["Ga", 0.3333, 0.6667, 0.3789], ["Ga", 0.3333, 0.1667, 0.3789], ["Ga", 0.5, 0.5, 0.3789], ["Ga", 0.6667, 0.8333, 0.3789], ["Ga", 0.5, 0.0, 0.3789], ["Ga", 0.6667, 0.3333, 0.3789], ["Ga", 0.8333, 0.6667, 0.3789], ["Ga", 0.8333, 0.1667, 0.3789], ["N", 0.1667, 0.6667, 0.3651], ["N", 0.3333, 1.0, 0.3651], ["N", 0.1667, 0.1667, 0.3651], ["N", 0.3333, 0.5, 0.3651], ["N", 0.5, 0.8333, 0.3651], ["N", 0.5, 0.3333, 0.3651], ["N", 0.6667, 0.6667, 0.3651], ["N", 0.8333, 1.0, 0.3651], ["N", 0.6667, 0.1667, 0.3651], ["N", 0.8333, 0.5, 0.3651], ["N", 0.0, 0.8333, 0.3651], ["N", 1.0, 0.3333, 0.3651], ["H", 0.3333, 1.0, 0.3433], ["H", 0.1667, 0.1667, 0.3433], ["H", 0.3333, 0.5, 0.3433], ["H", 0.5, 0.8333, 0.3433], ["H", 0.6667, 0.6667, 0.3433], ["H", 0.6667, 0.1667, 0.3433], ["H", 0.8333, 0.5, 0.3433], ["H", 0.0, 0.8333, 0.3433], ["H", 1.0, 0.3333, 0.3433], ["Ga", 0.0024, 0.5031, 0.0003], ["Ga", 0.172, 0.8359, 0.9989], ["Ga", 0.002, 0.0011, 0.9997], ["Ga", 0.1683, 0.3327, 0.9994], ["Ga", 0.3356, 0.6673, 0.0012], ["Ga", 0.3371, 0.1697, 0.0004], ["Ga", 0.5086, 0.5033, 0.9987], ["Ga", 0.6704, 0.8311, 0.9981], ["Ga", 0.5069, 0.0036, 0.0014], ["Ga", 0.6698, 0.3334, 0.0008], ["Ga", 0.8392, 0.67, 0.0007], ["Ga", 0.8382, 0.1666, 0.0016], ["N", 0.169, 0.6684, 0.0142], ["N", 0.3386, 0.0028, 0.0135], ["N", 0.1715, 0.1707, 0.0142], ["N", 0.338, 0.4996, 0.0122], ["N", 0.5036, 0.834, 0.0133], ["N", 0.5037, 0.3352, 0.0136], ["N", 0.6712, 0.6666, 0.014], ["N", 0.8337, 0.9983, 0.0139], ["N", 0.6723, 0.1687, 0.0144], ["N", 0.8355, 0.5002, 0.0136], ["N", 0.0055, 0.8357, 0.014], ["N", 0.0038, 0.3367, 0.0137], ["Ga", 0.1668, 0.6674, 0.0558], ["Ga", 0.3334, 0.0001, 0.0555], ["Ga", 0.1672, 0.1672, 0.0556], ["Ga", 0.3341, 0.4994, 0.0551], ["Ga", 0.5012, 0.8334, 0.0554], ["Ga", 0.5002, 0.3338, 0.0555], ["Ga", 0.6672, 0.6668, 0.0555], ["Ga", 0.8332, 0.9989, 0.0555], ["Ga", 0.6675, 0.167, 0.0561], ["Ga", 0.8338, 0.5003, 0.0557], ["Ga", 0.001, 0.8339, 0.0555], ["Ga", 0.0009, 0.3342, 0.0557], ["N", 0.0, 0.5, 0.0694], ["N", 0.1667, 0.8333, 0.0694], ["N", 0.0, 0.0, 0.0694], ["N", 0.1667, 0.3333, 0.0694], ["N", 0.3333, 0.6667, 0.0694], ["N", 0.3333, 0.1667, 0.0694], ["N", 0.5, 0.5, 0.0694], ["N", 0.6667, 0.8333, 0.0694], ["N", 0.5, 0.0, 0.0694], ["N", 0.6667, 0.3333, 0.0694], ["N", 0.8333, 0.6667, 0.0694], ["N", 0.8333, 0.1667, 0.0694], ["Ga", 0.0, 0.5, 0.1114], ["Ga", 0.1667, 0.8333, 0.1114], ["Ga", 0.0, 0.0, 0.1114], ["Ga", 0.1667, 0.3333, 0.1114], ["Ga", 0.3333, 0.6667, 0.1114], ["Ga", 0.3333, 0.1667, 0.1114], ["Ga", 0.5, 0.5, 0.1114], ["Ga", 0.6667, 0.8333, 0.1114], ["Ga", 0.5, 0.0, 0.1114], ["Ga", 0.6667, 0.3333, 0.1114], ["Ga", 0.8333, 0.6667, 0.1114], ["Ga", 0.8333, 0.1667, 0.1114], ["N", 0.1667, 0.6667, 0.1251], ["N", 0.3333, 1.0, 0.1251], ["N", 0.1667, 0.1667, 0.1251], ["N", 0.3333, 0.5, 0.1251], ["N", 0.5, 0.8333, 0.1251], ["N", 0.5, 0.3333, 0.1251], ["N", 0.6667, 0.6667, 0.1251], ["N", 0.8333, 1.0, 0.1251], ["N", 0.6667, 0.1667, 0.1251], ["N", 0.8333, 0.5, 0.1251], ["N", 0.0, 0.8333, 0.1251], ["N", 1.0, 0.3333, 0.1251], ["Ga", 0.1667, 0.6667, 0.1671], ["Ga", 0.3333, 1.0, 0.1671], ["Ga", 0.1667, 0.1667, 0.1671], ["Ga", 0.3333, 0.5, 0.1671], ["Ga", 0.5, 0.8333, 0.1671], ["Ga", 0.5, 0.3333, 0.1671], ["Ga", 0.6667, 0.6667, 0.1671], ["Ga", 0.8333, 1.0, 0.1671], ["Ga", 0.6667, 0.1667, 0.1671], ["Ga", 0.8333, 0.5, 0.1671], ["Ga", 0.0, 0.8333, 0.1671], ["Ga", 1.0, 0.3333, 0.1671], ["N", 0.0, 0.5, 0.1808], ["N", 0.1667, 0.8333, 0.1808], ["N", 0.0, 0.0, 0.1808], ["N", 0.1667, 0.3333, 0.1808], ["N", 0.3333, 0.6667, 0.1808], ["N", 0.3333, 0.1667, 0.1808], ["N", 0.5, 0.5, 0.1808], ["N", 0.6667, 0.8333, 0.1808], ["N", 0.5, 0.0, 0.1808], ["N", 0.6667, 0.3333, 0.1808], ["N", 0.8333, 0.6667, 0.1808], ["N", 0.8333, 0.1667, 0.1808], ["Ga", 0.0, 0.5, 0.2228], ["Ga", 0.1667, 0.8333, 0.2228], ["Ga", 0.0, 0.0, 0.2228], ["Ga", 0.1667, 0.3333, 0.2228], ["Ga", 0.3333, 0.6667, 0.2228], ["Ga", 0.3333, 0.1667, 0.2228], ["Ga", 0.5, 0.5, 0.2228], ["Ga", 0.6667, 0.8333, 0.2228], ["Ga", 0.5, 0.0, 0.2228], ["Ga", 0.6667, 0.3333, 0.2228], ["Ga", 0.8333, 0.6667, 0.2228], ["Ga", 0.8333, 0.1667, 0.2228], ["N", 0.1667, 0.6667, 0.2365], ["N", 0.3333, 1.0, 0.2365], ["N", 0.1667, 0.1667, 0.2365], ["N", 0.3333, 0.5, 0.2365], ["N", 0.5, 0.8333, 0.2365], ["N", 0.5, 0.3333, 0.2365], ["N", 0.6667, 0.6667, 0.2365], ["N", 0.8333, 1.0, 0.2365], ["N", 0.6667, 0.1667, 0.2365], ["N", 0.8333, 0.5, 0.2365], ["N", 0.0, 0.8333, 0.2365], ["N", 1.0, 0.3333, 0.2365], ["H", 0.3333, 1.0, 0.2584], ["H", 0.1667, 0.1667, 0.2584], ["H", 0.3333, 0.5, 0.2584], ["H", 0.5, 0.8333, 0.2584], ["H", 0.6667, 0.6667, 0.2584], ["H", 0.6667, 0.1667, 0.2584], ["H", 0.8333, 0.5, 0.2584], ["H", 0.0, 0.8333, 0.2584], ["H", 1.0, 0.3333, 0.2584], ["Ga", 0.8477, 0.5225, 0.7321], ["Ga", 0.4664, 0.3959, 0.8805], ["O", 0.1444, 0.1577, 0.6844], ["O", 0.4087, 0.2078, 0.7447], ["O", 0.0268, 0.6904, 0.904], ["O", 0.1886, 0.1633, 0.774], ["O", 0.7205, 0.7259, 0.739], ["O", 0.1816, 0.5428, 0.9072], ["O", 0.456, 0.462, 0.6421], ["N", 0.7855, 0.0965, 0.8503], ["O", 0.6096, 0.1315, 0.7536], ["O", 0.3359, 0.9313, 0.9059], ["O", 0.5215, 0.8075, 0.8495], ["O", 0.077, 0.8287, 0.8005], ["O", 0.4441, 0.5837, 0.7387], ["O", 0.0268, 0.0017, 0.736], ["N", 0.1818, 0.8451, 0.9577], ["O", 0.483, 0.8131, 0.9073], ["Ga", 0.5082, 0.3252, 0.9436], ["Hf", 0.4795, 0.112, 0.6657], ["Ga", 0.1728, 0.01, 0.9466], ["O", 0.3292, 0.1427, 0.642], ["Ga", 0.259, 0.5046, 0.7281], ["O", 0.2489, 0.4814, 0.798], ["Ga", 0.8288, 0.4849, 0.8183], ["O", 0.8422, 0.1967, 0.6409], ["O", 0.9413, 0.8144, 0.689], ["O", 0.3937, 0.3568, 0.6999], ["O", 0.9797, 0.1533, 0.9037], ["O", 0.497, 0.9897, 0.6369], ["Ga", 0.1918, 0.4255, 0.8806], ["O", 0.8593, 0.1347, 0.7419], ["Ga", 0.6327, 0.1258, 0.8345], ["Hf", 0.6689, 0.0295, 0.715], ["Hf", 0.3748, 0.6683, 0.8213], ["Ga", 0.5866, 0.7319, 0.7622], ["Ga", 0.3715, 0.2106, 0.7848], ["O", 0.5922, 0.523, 0.8552], ["N", 0.3045, 0.7791, 0.7976], ["Ga", 0.7714, 0.6472, 0.8702], ["N", 0.6429, 0.2031, 0.6963], ["O", 0.14, 0.338, 0.9587], ["N", 0.1164, 0.525, 0.7456], ["Ga", 0.0807, 0.4412, 0.7834], ["O", 0.6563, 0.7976, 0.96], ["O", 0.0084, 0.549, 0.7987], ["O", 0.1004, 0.2057, 0.8368], ["Ga", 0.1796, 0.5743, 0.6636], ["O", 0.8847, 0.5745, 0.8555], ["O", 0.1314, 0.9977, 0.9078], ["Ga", 0.3077, 0.3773, 0.6657], ["O", 0.8481, 0.6673, 0.9605], ["O", 0.0138, 0.5257, 0.9596], ["O", 0.1489, 0.3037, 0.7335], ["N", 0.4814, 0.9162, 0.6903], ["Ga", 0.8561, 0.2059, 0.8856], ["O", 0.4552, 0.0143, 0.8496], ["Ga", 0.5853, 0.257, 0.73], ["O", 0.8598, 0.5134, 0.6923], ["O", 0.3132, 0.5098, 0.8498], ["Ga", 0.1527, 0.0156, 0.6595], ["O", 0.5706, 0.8798, 0.7474], ["Ga", 0.9514, 0.2515, 0.8328], ["Hf", 0.1185, 0.1218, 0.8774], ["Ga", 0.9903, 0.155, 0.9444], ["O", 0.8362, 0.365, 0.7474], ["N", 0.7148, 0.2911, 0.8132], ["O", 0.3786, 0.0531, 0.7957], ["Ga", 0.7968, 0.8168, 0.6602], ["Hf", 0.7046, 0.896, 0.8291], ["O", 0.8424, 0.1719, 0.9612], ["Ga", 0.7691, 0.2343, 0.7797], ["O", 0.2648, 0.505, 0.6875], ["O", 0.3374, 0.6846, 0.6405], ["N", 0.7659, 0.5943, 0.8001], ["O", 0.8316, 0.6772, 0.6403], ["Ga", 0.4169, 0.8603, 0.8758], ["O", 0.5324, 0.0105, 0.9608], ["Ga", 0.1649, 0.8657, 0.8885], ["Hf", 0.2559, 0.9086, 0.8282], ["Hf", 0.3893, 0.8462, 0.9381], ["O", 0.6415, 0.2895, 0.6422], ["O", 0.1619, 0.9815, 0.8549], ["O", 0.1449, 0.318, 0.6426], ["Hf", 0.8166, 0.3414, 0.6669], ["O", 0.865, 0.9323, 0.7951], ["Hf", 0.2279, 0.176, 0.7246], ["Ga", 0.976, 0.3286, 0.7303], ["O", 0.653, 0.6835, 0.6827], ["Ga", 0.9043, 0.8205, 0.727], ["O", 0.6227, 0.9991, 0.8024], ["O", 0.2865, 0.8604, 0.7441], ["Ga", 0.6893, 0.172, 0.9443], ["N", 0.0055, 0.3814, 0.8656], ["O", 0.5425, 0.4971, 0.9591], ["O", 0.5451, 0.3401, 0.9063], ["Ga", 0.6943, 0.6745, 0.9424], ["O", 0.1409, 0.8486, 0.6419], ["N", 0.4252, 0.3524, 0.8108], ["Hf", 0.1238, 0.7146, 0.7709], ["O", 0.795, 0.0017, 0.6888], ["O", 0.6556, 0.45, 0.7321], ["O", 0.732, 0.6773, 0.9054], ["Ga", 0.5003, 0.8359, 0.6562], ["Ga", 0.8903, 0.78, 0.809], ["O", 0.8209, 0.8081, 0.8455], ["O", 0.3159, 0.6617, 0.9612], ["Ga", 0.269, 0.3571, 0.8229], ["Ga", 0.1617, 0.5048, 0.945], ["O", 0.9489, 0.3023, 0.6914], ["Hf", 0.4579, 0.9447, 0.7737], ["O", 0.7132, 0.1825, 0.9068], ["N", 0.0017, 0.5148, 0.6447], ["N", 0.9713, 0.987, 0.6432], ["Hf", 0.5662, 0.5481, 0.7115], ["O", 0.3445, 0.1751, 0.9597], ["O", 0.6535, 0.8384, 0.6395], ["N", 0.2748, 0.31, 0.8869], ["O", 0.1603, 0.7021, 0.6887], ["N", 0.9504, 0.2532, 0.792], ["Ga", 0.0468, 0.5789, 0.8731], ["Ga", 0.0113, 0.6862, 0.944], ["Hf", 0.985, 0.0987, 0.7706], ["Hf", 0.9864, 0.6832, 0.6655], ["N", 0.559, 0.6985, 0.8017], ["O", 0.9664, 0.7024, 0.7434], ["O", 0.2892, 0.0243, 0.692], ["N", 0.2182, 0.7503, 0.8588], ["Ga", 0.3012, 0.8634, 0.7045], ["Ga", 0.5837, 0.5316, 0.8128], ["O", 0.6523, 0.3037, 0.961], ["Hf", 0.9651, 0.1483, 0.6662], ["N", 0.0223, 0.0238, 0.9605]]}, "structure_after_r2scan": {"lattice_angstrom": [[9.567, 5.524, 0.0], [-9.567, 5.524, 0.0], [0.0, 0.0, 46.637]], "sites_fractional": [["Ga", 0.9988, 0.5008, 0.6035], ["Ga", 0.1616, 0.836, 0.6018], ["Ga", 0.9914, 0.9956, 0.6026], ["Ga", 0.162, 0.3312, 0.6024], ["Ga", 0.3297, 0.6669, 0.6003], ["Ga", 0.3314, 0.1662, 0.602], ["Ga", 0.4905, 0.4954, 0.6042], ["Ga", 0.6622, 0.8328, 0.5999], ["Ga", 0.4969, 0.9989, 0.5975], ["Ga", 0.6595, 0.3285, 0.6022], ["Ga", 0.8279, 0.6649, 0.6008], ["Ga", 0.8303, 0.1686, 0.601], ["N", 0.1629, 0.669, 0.5884], ["N", 0.3285, 0.9992, 0.5872], ["N", 0.1628, 0.164, 0.5889], ["N", 0.327, 0.4984, 0.5882], ["N", 0.4959, 0.8308, 0.5864], ["N", 0.4967, 0.3323, 0.5884], ["N", 0.6588, 0.6621, 0.5885], ["N", 0.8292, 0.0013, 0.5876], ["N", 0.665, 0.1671, 0.5869], ["N", 0.8286, 0.4961, 0.5891], ["N", 0.9947, 0.8322, 0.5872], ["N", 0.9985, 0.3351, 0.5881], ["Ga", 0.1657, 0.667, 0.5463], ["Ga", 0.3316, 0.9999, 0.5456], ["Ga", 0.1661, 0.1663, 0.5467], ["Ga", 0.3327, 0.4993, 0.5464], ["Ga", 0.4995, 0.8324, 0.545], ["Ga", 0.4997, 0.3334, 0.5465], ["Ga", 0.6651, 0.6652, 0.5464], ["Ga", 0.8335, 0.0007, 0.5459], ["Ga", 0.6675, 0.1677, 0.5454], ["Ga", 0.833, 0.4992, 0.5467], ["Ga", 0.9995, 0.8336, 0.5459], ["Ga", 0.0005, 0.3342, 0.5463], ["N", 0.0, 0.5, 0.5322], ["N", 0.1667, 0.8333, 0.5322], ["N", 0.0, 0.0, 0.5322], ["N", 0.1667, 0.3333, 0.5322], ["N", 0.3333, 0.6667, 0.5322], ["N", 0.3333, 0.1667, 0.5322], ["N", 0.5, 0.5, 0.5322], ["N", 0.6667, 0.8333, 0.5322], ["N", 0.5, 0.0, 0.5322], ["N", 0.6667, 0.3333, 0.5322], ["N", 0.8333, 0.6667, 0.5322], ["N", 0.8333, 0.1667, 0.5322], ["Ga", 0.0, 0.5, 0.4902], ["Ga", 0.1667, 0.8333, 0.4902], ["Ga", 0.0, 0.0, 0.4902], ["Ga", 0.1667, 0.3333, 0.4902], ["Ga", 0.3333, 0.6667, 0.4902], ["Ga", 0.3333, 0.1667, 0.4902], ["Ga", 0.5, 0.5, 0.4902], ["Ga", 0.6667, 0.8333, 0.4902], ["Ga", 0.5, 0.0, 0.4902], ["Ga", 0.6667, 0.3333, 0.4902], ["Ga", 0.8333, 0.6667, 0.4902], ["Ga", 0.8333, 0.1667, 0.4902], ["N", 0.1667, 0.6667, 0.4765], ["N", 0.3333, 1.0, 0.4765], ["N", 0.1667, 0.1667, 0.4765], ["N", 0.3333, 0.5, 0.4765], ["N", 0.5, 0.8333, 0.4765], ["N", 0.5, 0.3333, 0.4765], ["N", 0.6667, 0.6667, 0.4765], ["N", 0.8333, 1.0, 0.4765], ["N", 0.6667, 0.1667, 0.4765], ["N", 0.8333, 0.5, 0.4765], ["N", 0.0, 0.8333, 0.4765], ["N", 1.0, 0.3333, 0.4765], ["Ga", 0.1667, 0.6667, 0.4346], ["Ga", 0.3333, 1.0, 0.4346], ["Ga", 0.1667, 0.1667, 0.4346], ["Ga", 0.3333, 0.5, 0.4346], ["Ga", 0.5, 0.8333, 0.4346], ["Ga", 0.5, 0.3333, 0.4346], ["Ga", 0.6667, 0.6667, 0.4346], ["Ga", 0.8333, 1.0, 0.4346], ["Ga", 0.6667, 0.1667, 0.4346], ["Ga", 0.8333, 0.5, 0.4346], ["Ga", 0.0, 0.8333, 0.4346], ["Ga", 1.0, 0.3333, 0.4346], ["N", 0.0, 0.5, 0.4208], ["N", 0.1667, 0.8333, 0.4208], ["N", 0.0, 0.0, 0.4208], ["N", 0.1667, 0.3333, 0.4208], ["N", 0.3333, 0.6667, 0.4208], ["N", 0.3333, 0.1667, 0.4208], ["N", 0.5, 0.5, 0.4208], ["N", 0.6667, 0.8333, 0.4208], ["N", 0.5, 0.0, 0.4208], ["N", 0.6667, 0.3333, 0.4208], ["N", 0.8333, 0.6667, 0.4208], ["N", 0.8333, 0.1667, 0.4208], ["Ga", 0.0, 0.5, 0.3789], ["Ga", 0.1667, 0.8333, 0.3789], ["Ga", 0.0, 0.0, 0.3789], ["Ga", 0.1667, 0.3333, 0.3789], ["Ga", 0.3333, 0.6667, 0.3789], ["Ga", 0.3333, 0.1667, 0.3789], ["Ga", 0.5, 0.5, 0.3789], ["Ga", 0.6667, 0.8333, 0.3789], ["Ga", 0.5, 0.0, 0.3789], ["Ga", 0.6667, 0.3333, 0.3789], ["Ga", 0.8333, 0.6667, 0.3789], ["Ga", 0.8333, 0.1667, 0.3789], ["N", 0.1667, 0.6667, 0.3651], ["N", 0.3333, 1.0, 0.3651], ["N", 0.1667, 0.1667, 0.3651], ["N", 0.3333, 0.5, 0.3651], ["N", 0.5, 0.8333, 0.3651], ["N", 0.5, 0.3333, 0.3651], ["N", 0.6667, 0.6667, 0.3651], ["N", 0.8333, 1.0, 0.3651], ["N", 0.6667, 0.1667, 0.3651], ["N", 0.8333, 0.5, 0.3651], ["N", 0.0, 0.8333, 0.3651], ["N", 1.0, 0.3333, 0.3651], ["H", 0.3333, 1.0, 0.3433], ["H", 0.1667, 0.1667, 0.3433], ["H", 0.3333, 0.5, 0.3433], ["H", 0.5, 0.8333, 0.3433], ["H", 0.6667, 0.6667, 0.3433], ["H", 0.6667, 0.1667, 0.3433], ["H", 0.8333, 0.5, 0.3433], ["H", 0.0, 0.8333, 0.3433], ["H", 1.0, 0.3333, 0.3433], ["Ga", 0.0029, 0.5028, 0.0002], ["Ga", 0.1728, 0.8357, 0.9989], ["Ga", 0.0025, 0.0007, 0.9997], ["Ga", 0.1689, 0.3324, 0.9994], ["Ga", 0.3361, 0.667, 0.0012], ["Ga", 0.3377, 0.17, 0.0002], ["Ga", 0.5095, 0.5035, 0.9987], ["Ga", 0.6712, 0.8312, 0.9981], ["Ga", 0.5075, 0.0037, 0.0013], ["Ga", 0.6704, 0.3333, 0.0007], ["Ga", 0.8398, 0.6697, 0.0006], ["Ga", 0.8389, 0.1666, 0.0015], ["N", 0.1696, 0.6681, 0.0143], ["N", 0.3395, 0.0033, 0.0135], ["N", 0.1724, 0.1708, 0.0142], ["N", 0.3388, 0.4995, 0.0123], ["N", 0.5042, 0.834, 0.0133], ["N", 0.5045, 0.3353, 0.0136], ["N", 0.6721, 0.6667, 0.014], ["N", 0.8344, 0.9985, 0.0139], ["N", 0.673, 0.1687, 0.0144], ["N", 0.8362, 0.5, 0.0136], ["N", 0.0061, 0.8354, 0.014], ["N", 0.0045, 0.3367, 0.0138], ["Ga", 0.1668, 0.6674, 0.0557], ["Ga", 0.3335, 0.0001, 0.0554], ["Ga", 0.1673, 0.1673, 0.0556], ["Ga", 0.3341, 0.4993, 0.0551], ["Ga", 0.5012, 0.8334, 0.0554], ["Ga", 0.5002, 0.3337, 0.0555], ["Ga", 0.6674, 0.6668, 0.0555], ["Ga", 0.8332, 0.9989, 0.0555], ["Ga", 0.6675, 0.167, 0.0561], ["Ga", 0.8338, 0.5003, 0.0556], ["Ga", 0.001, 0.8339, 0.0554], ["Ga", 0.0009, 0.3342, 0.0557], ["N", 0.0, 0.5, 0.0694], ["N", 0.1667, 0.8333, 0.0694], ["N", 0.0, 0.0, 0.0694], ["N", 0.1667, 0.3333, 0.0694], ["N", 0.3333, 0.6667, 0.0694], ["N", 0.3333, 0.1667, 0.0694], ["N", 0.5, 0.5, 0.0694], ["N", 0.6667, 0.8333, 0.0694], ["N", 0.5, 0.0, 0.0694], ["N", 0.6667, 0.3333, 0.0694], ["N", 0.8333, 0.6667, 0.0694], ["N", 0.8333, 0.1667, 0.0694], ["Ga", 0.0, 0.5, 0.1114], ["Ga", 0.1667, 0.8333, 0.1114], ["Ga", 0.0, 0.0, 0.1114], ["Ga", 0.1667, 0.3333, 0.1114], ["Ga", 0.3333, 0.6667, 0.1114], ["Ga", 0.3333, 0.1667, 0.1114], ["Ga", 0.5, 0.5, 0.1114], ["Ga", 0.6667, 0.8333, 0.1114], ["Ga", 0.5, 0.0, 0.1114], ["Ga", 0.6667, 0.3333, 0.1114], ["Ga", 0.8333, 0.6667, 0.1114], ["Ga", 0.8333, 0.1667, 0.1114], ["N", 0.1667, 0.6667, 0.1251], ["N", 0.3333, 1.0, 0.1251], ["N", 0.1667, 0.1667, 0.1251], ["N", 0.3333, 0.5, 0.1251], ["N", 0.5, 0.8333, 0.1251], ["N", 0.5, 0.3333, 0.1251], ["N", 0.6667, 0.6667, 0.1251], ["N", 0.8333, 1.0, 0.1251], ["N", 0.6667, 0.1667, 0.1251], ["N", 0.8333, 0.5, 0.1251], ["N", 0.0, 0.8333, 0.1251], ["N", 1.0, 0.3333, 0.1251], ["Ga", 0.1667, 0.6667, 0.1671], ["Ga", 0.3333, 1.0, 0.1671], ["Ga", 0.1667, 0.1667, 0.1671], ["Ga", 0.3333, 0.5, 0.1671], ["Ga", 0.5, 0.8333, 0.1671], ["Ga", 0.5, 0.3333, 0.1671], ["Ga", 0.6667, 0.6667, 0.1671], ["Ga", 0.8333, 1.0, 0.1671], ["Ga", 0.6667, 0.1667, 0.1671], ["Ga", 0.8333, 0.5, 0.1671], ["Ga", 0.0, 0.8333, 0.1671], ["Ga", 1.0, 0.3333, 0.1671], ["N", 0.0, 0.5, 0.1808], ["N", 0.1667, 0.8333, 0.1808], ["N", 0.0, 0.0, 0.1808], ["N", 0.1667, 0.3333, 0.1808], ["N", 0.3333, 0.6667, 0.1808], ["N", 0.3333, 0.1667, 0.1808], ["N", 0.5, 0.5, 0.1808], ["N", 0.6667, 0.8333, 0.1808], ["N", 0.5, 0.0, 0.1808], ["N", 0.6667, 0.3333, 0.1808], ["N", 0.8333, 0.6667, 0.1808], ["N", 0.8333, 0.1667, 0.1808], ["Ga", 0.0, 0.5, 0.2228], ["Ga", 0.1667, 0.8333, 0.2228], ["Ga", 0.0, 0.0, 0.2228], ["Ga", 0.1667, 0.3333, 0.2228], ["Ga", 0.3333, 0.6667, 0.2228], ["Ga", 0.3333, 0.1667, 0.2228], ["Ga", 0.5, 0.5, 0.2228], ["Ga", 0.6667, 0.8333, 0.2228], ["Ga", 0.5, 0.0, 0.2228], ["Ga", 0.6667, 0.3333, 0.2228], ["Ga", 0.8333, 0.6667, 0.2228], ["Ga", 0.8333, 0.1667, 0.2228], ["N", 0.1667, 0.6667, 0.2365], ["N", 0.3333, 1.0, 0.2365], ["N", 0.1667, 0.1667, 0.2365], ["N", 0.3333, 0.5, 0.2365], ["N", 0.5, 0.8333, 0.2365], ["N", 0.5, 0.3333, 0.2365], ["N", 0.6667, 0.6667, 0.2365], ["N", 0.8333, 1.0, 0.2365], ["N", 0.6667, 0.1667, 0.2365], ["N", 0.8333, 0.5, 0.2365], ["N", 0.0, 0.8333, 0.2365], ["N", 1.0, 0.3333, 0.2365], ["H", 0.3333, 1.0, 0.2584], ["H", 0.1667, 0.1667, 0.2584], ["H", 0.3333, 0.5, 0.2584], ["H", 0.5, 0.8333, 0.2584], ["H", 0.6667, 0.6667, 0.2584], ["H", 0.6667, 0.1667, 0.2584], ["H", 0.8333, 0.5, 0.2584], ["H", 0.0, 0.8333, 0.2584], ["H", 1.0, 0.3333, 0.2584], ["Ga", 0.8508, 0.523, 0.7325], ["Ga", 0.4678, 0.3985, 0.8806], ["O", 0.1478, 0.1597, 0.6843], ["O", 0.4121, 0.2098, 0.7447], ["O", 0.0314, 0.6905, 0.9042], ["O", 0.191, 0.1642, 0.7742], ["O", 0.7233, 0.7269, 0.739], ["O", 0.1851, 0.5414, 0.9074], ["O", 0.4563, 0.4629, 0.6419], ["N", 0.7893, 0.0943, 0.8508], ["O", 0.6121, 0.1322, 0.7537], ["O", 0.3401, 0.9325, 0.9059], ["O", 0.5253, 0.8064, 0.8499], ["O", 0.0805, 0.8285, 0.8006], ["O", 0.4461, 0.5848, 0.7387], ["O", 0.0307, 0.0035, 0.7358], ["N", 0.1836, 0.8447, 0.9577], ["O", 0.484, 0.8114, 0.9078], ["Ga", 0.51, 0.3266, 0.9436], ["Hf", 0.4813, 0.1111, 0.6659], ["Ga", 0.1741, 0.0095, 0.9466], ["O", 0.3312, 0.1421, 0.6419], ["Ga", 0.2607, 0.5052, 0.7282], ["O", 0.2518, 0.4822, 0.7983], ["Ga", 0.8325, 0.4848, 0.8186], ["O", 0.8456, 0.1971, 0.6409], ["O", 0.9455, 0.8162, 0.6892], ["O", 0.3969, 0.3593, 0.6999], ["O", 0.9818, 0.1527, 0.904], ["O", 0.4987, 0.9897, 0.6368], ["Ga", 0.1932, 0.4232, 0.8808], ["O", 0.8621, 0.134, 0.7421], ["Ga", 0.6373, 0.1238, 0.8349], ["Hf", 0.6728, 0.0299, 0.7154], ["Hf", 0.3764, 0.6679, 0.8217], ["Ga", 0.5888, 0.7318, 0.7625], ["Ga", 0.374, 0.2116, 0.7849], ["O", 0.5956, 0.5251, 0.8555], ["N", 0.3082, 0.7802, 0.7979], ["Ga", 0.775, 0.6473, 0.8703], ["N", 0.6458, 0.2027, 0.6964], ["O", 0.1403, 0.3373, 0.959], ["N", 0.1189, 0.5249, 0.7462], ["Ga", 0.0832, 0.4403, 0.7838], ["O", 0.661, 0.7998, 0.96], ["O", 0.0116, 0.5489, 0.7988], ["O", 0.1026, 0.2053, 0.837], ["Ga", 0.1812, 0.576, 0.6638], ["O", 0.8877, 0.5738, 0.8558], ["O", 0.1333, 0.9967, 0.9079], ["Ga", 0.3096, 0.3792, 0.6659], ["O", 0.85, 0.6671, 0.9605], ["O", 0.0153, 0.5253, 0.9597], ["O", 0.1515, 0.3043, 0.7334], ["N", 0.4841, 0.9189, 0.6903], ["Ga", 0.8581, 0.205, 0.8858], ["O", 0.4588, 0.0119, 0.8497], ["Ga", 0.5887, 0.2577, 0.7301], ["O", 0.8643, 0.5138, 0.6927], ["O", 0.3151, 0.5086, 0.8502], ["Ga", 0.1547, 0.0161, 0.6598], ["O", 0.5743, 0.8807, 0.7475], ["Ga", 0.9529, 0.2504, 0.8329], ["Hf", 0.1201, 0.1206, 0.8776], ["Ga", 0.9912, 0.1536, 0.9444], ["O", 0.8388, 0.3651, 0.7477], ["N", 0.7246, 0.2907, 0.8141], ["O", 0.3827, 0.0546, 0.7958], ["Ga", 0.7996, 0.818, 0.6604], ["Hf", 0.7072, 0.8941, 0.8295], ["O", 0.8426, 0.1702, 0.9612], ["Ga", 0.7724, 0.2335, 0.78], ["O", 0.2654, 0.5056, 0.6876], ["O", 0.3385, 0.6861, 0.6405], ["N", 0.7682, 0.5924, 0.8], ["O", 0.8346, 0.6778, 0.6403], ["Ga", 0.42, 0.8591, 0.876], ["O", 0.5333, 0.0097, 0.9607], ["Ga", 0.169, 0.8662, 0.8884], ["Hf", 0.2598, 0.9098, 0.8281], ["Hf", 0.3896, 0.8454, 0.9383], ["O", 0.6447, 0.2897, 0.6422], ["O", 0.1678, 0.9839, 0.855], ["O", 0.1465, 0.3179, 0.6426], ["Hf", 0.8194, 0.3421, 0.6671], ["O", 0.8674, 0.9305, 0.7948], ["Hf", 0.2317, 0.1778, 0.7245], ["Ga", 0.9788, 0.3288, 0.7307], ["O", 0.6558, 0.6832, 0.6827], ["Ga", 0.9076, 0.8215, 0.7273], ["O", 0.6279, 0.9989, 0.8025], ["O", 0.2913, 0.8608, 0.7444], ["Ga", 0.6899, 0.1709, 0.9443], ["N", 0.0076, 0.3802, 0.866], ["O", 0.5449, 0.4982, 0.9593], ["O", 0.5497, 0.3461, 0.9064], ["Ga", 0.6974, 0.6759, 0.9423], ["O", 0.1424, 0.8486, 0.6419], ["N", 0.4281, 0.3522, 0.8112], ["Hf", 0.1274, 0.7137, 0.771], ["O", 0.7971, 0.0011, 0.6889], ["O", 0.6586, 0.4508, 0.7318], ["O", 0.74, 0.6829, 0.9055], ["Ga", 0.5023, 0.8366, 0.6564], ["Ga", 0.8931, 0.7783, 0.8087], ["O", 0.8248, 0.8069, 0.8454], ["O", 0.3169, 0.6611, 0.9613], ["Ga", 0.271, 0.3566, 0.823], ["Ga", 0.1629, 0.5041, 0.9451], ["O", 0.95, 0.3013, 0.6918], ["Hf", 0.4622, 0.9455, 0.7742], ["O", 0.7153, 0.1845, 0.9068], ["N", 0.0034, 0.5157, 0.6446], ["N", 0.973, 0.9866, 0.6433], ["Hf", 0.5694, 0.5496, 0.7118], ["O", 0.3457, 0.1761, 0.9596], ["O", 0.6559, 0.8398, 0.6396], ["N", 0.2765, 0.3079, 0.8872], ["O", 0.1627, 0.7039, 0.6887], ["N", 0.9534, 0.2519, 0.792], ["Ga", 0.0498, 0.5782, 0.8732], ["Ga", 0.0128, 0.6856, 0.9439], ["Hf", 0.988, 0.0977, 0.7708], ["Hf", 0.9884, 0.6847, 0.6659], ["N", 0.561, 0.6978, 0.802], ["O", 0.9699, 0.7033, 0.7437], ["O", 0.2911, 0.0247, 0.6924], ["N", 0.2218, 0.7502, 0.8592], ["Ga", 0.3041, 0.8639, 0.7049], ["Ga", 0.5865, 0.532, 0.8131], ["O", 0.6524, 0.3023, 0.961], ["Hf", 0.9671, 0.1487, 0.6666], ["N", 0.0224, 0.0215, 0.9605]]}, "definitions": "The barrier for holes is the channel's valence edge less the insulator's, and that for electrons is the insulator's conduction edge less the channel's. By our own rule, the glass's valence edge passes over one filled level for every 20 anions, which in oxides usually puts it 0.2 to 0.7 eV under the highest, and with nitrogen can put it further. Its conduction edge passes over up to as many empty levels that are spread over fewer than ten atoms.", "run_times": ["r²SCAN and HSE06 on the channel's crystal (4 atoms): 11 s on 16 vCPUs (Intel Xeon).", "melt, quench and vibrations of the glass with PET-MAD, 6 runs (115 atoms): 919 to 2,031 s each on 4 vCPUs (AMD EPYC, Intel Xeon).", "r²SCAN relaxation of the glass in the DFT code, 6 runs (115 atoms): 330 to 796 s each on 16 vCPUs (Intel Xeon).", "levels of the glass in the DFT code, once with HSE06 and twice with dielectric-dependent PBE0, 6 runs (115 atoms): 589 to 948 s each on 16 vCPUs (Intel Xeon).", "melt and quench of the insulator on the channel with PET-MAD, 10 runs (301 atoms): 1,231 to 2,508 s each on 16 vCPUs (AMD EPYC).", "r²SCAN relaxation of the stack in the DFT code, 10 runs (391 atoms): 452 to 1,225 s each on 16 vCPUs (AMD EPYC, Intel Xeon)."]}